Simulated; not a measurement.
{"formula": "HfI4", "space_group": "C2/c", "property": "point defect", "of": {"defect": "Te on I's site", "site": ["I", "8f", 0.1742, 0.1172, 0.37]}, "method": {"name": "HSE06 supercell at one k-point, with the atoms held where r²SCAN+rVV10 left them after a search in PBEsol, and corrected for its size", "program": "VASP 6.6.1, with our DFT code for the band gap and the permittivities, and pydefect 0.10.1 for the correction"}, "notes": ["Only the nearest neighbours are listed, so longer bonds may be left out.", "The remaining notes are on the crystal's structure and ground state.", "The gap of a halide in r²SCAN+rVV10 is typically 25 to 35% too narrow, by our tests.", "With spin–orbit coupling a gap in r²SCAN+rVV10 is usually too narrow, so it needn't be nearer the real one than the gap without."], "caution": "Some of these results are doubtful; see the notes after them.", "values": {"host_band_gap_eV": 2.86, "stable_charges": [1, 0, -1], "transition_levels": [{"charges": "+1/0", "above_valence_band_eV": 0.89, "below_conduction_band_eV": 1.98}, {"charges": "0/-1", "above_valence_band_eV": 1.28, "below_conduction_band_eV": 1.59}]}, "structure": {"cell": {"a": 11.801, "b": 11.813, "c": 12.918, "beta": 116.36}, "sites": [["Hf", "8f", 0.0772, 0.1385, 0.1248], ["I", "8f", 0.0535, 0.3658, 0.115], ["I", "8f", 0.0633, 0.1161, 0.6201], ["I", "8f", 0.1742, 0.1172, 0.37], ["I", "8f", 0.1898, 0.3759, 0.8645]], "relaxed_in": "r²SCAN+rVV10", "starting_structure": "a measured one from the Crystallography Open Database"}, "ground_state": {"method": "r²SCAN+rVV10", "program": "our DFT code", "energy_above_hull_meV_per_atom": 0, "magnetic_order": "none"}, "notes_on_the_results": {"notes": ["Charges from +1 to −1 were calculated, in a supercell of 60 atoms whose images lie 11.8 Å apart. There, at one mean-value k-point, away from Γ, VASP relaxed eleven defect structures with PBEsol, and then, with r²SCAN+rVV10, the best at each charge that the defect held. A relaxation stops, often at its first step in the second functional, once it is predicted to gain under 4 meV more in the first or 8 meV in the second, and that gain is counted. One that runs out of steps may have up to 50 meV left. The size correction (after Kumagai and Oba) uses a static permittivity of 5.5 to 9.0 by axis. Of three sites it is on the one that is lowest at a charge of −1, by 0.01 and 0.53 eV in PBEsol. Its other charges were started only there, and on another site its levels may differ. Of the four sites that I has, only three were calculated.", "VASP then ran HSE06 on three of the defect's structures and on the perfect cell, with the atoms held. Those are the states that were stable in r²SCAN or might become so, and the hybrid hasn't tested any other charge. The valence-band top is the perfect cell's highest level, moved by r²SCAN's step from its k-point to the true top, and the gap of 2.9 eV is HSE06's by our DFT code. These values leave out spin–orbit coupling, which narrows the ground state's gap by 0.28 eV.", "As the Fermi level rises through the gap, the defect's charge goes from +1 to 0, then −1. (+1/0) lies 0.89 eV above the valence-band top and 1.98 eV below the conduction-band bottom. (0/−1) lies 1.28 eV above the valence-band top and 1.59 eV below the conduction-band bottom.", "Counting from the valence-band top, the study from r²SCAN+rVV10's energies, in the same gap, has (+1/0) at 0.69 eV; (0/−1) at 1.26 eV.", "At a charge of −1, it has 2 Hf at 2.72 to 2.82 Å, where I had 2 Hf at 2.86 to 3.01 Å. At a charge of 0, with one unpaired electron and 65% of the atoms' spin on one Te, it has 2 Hf at 2.86 to 2.93 Å, where I had 2 Hf at 2.86 to 3.01 Å. At a charge of +1, it has 1 I at 2.79 Å and 2 Hf at 3.00 Å, where I had 2 Hf at 2.86 to 3.01 Å, and lies 0.6 Å off the site, and one I atom has moved 0.7 Å towards the defect's site.", "HSE06 often makes so wide a gap too narrow, by a few tenths of an eV or, in the widest, by over 2 eV, so levels may lie further from one edge or both than is given, and one just inside the true gap may be missed.", "The remaining notes are on the crystal's structure and ground state.", "The ground state's band edges weren't searched for again with spin–orbit coupling, so its gap with that may be too wide."], "on_the_method": {"known_error": "Only two deep acceptors' levels were checked, which were 0.06 and 0.13 eV deeper than measured."}}, "run_times": {"this_property": ["Our DFT code, r²SCAN single point (20 atoms, 12 k-points): 16 s on 4 vCPUs (AMD EPYC).", "Our DFT code, r²SCAN single point (20 atoms, 75 k-points): 20 s on 16 vCPUs (AMD EPYC).", "Our DFT code, r²SCAN single point with band energies, 2 runs (20 atoms): 16 s (30 k-points, bands at 4 k-points) and 37 s (12 k-points, bands at 42 k-points) on 16 vCPUs.", "Our DFT code, r²SCAN single point with band energies (20 atoms, 12 k-points, bands at 5 k-points): 25 s on 4 vCPUs (AMD EPYC).", "Our DFT code, HSE06 single point with band energies (20 atoms, 12 k-points, bands at 1 k-point): 6.4 min on 32 vCPUs (Intel Xeon).", "Our DFT code, r²SCAN DFPT Γ-point phonons, permittivity and Born charges with their ground state (20 atoms, 24 k-points, further k-points of its own for the field's response): 4.4 min on 16 vCPUs (Intel Xeon).", "pydefect, finite-size charge corrections, 12 runs: 2 to 4 s each on 4 vCPUs, summing to 30 s.", "Its runs, timed or not, include those on the perfect crystal, and the semilocal search for the defect's structures."]}}